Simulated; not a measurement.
{"formula": "CaMnO2Br", "space_group": "C2/m", "property": "refractive index and optical absorption", "method": {"name": "r²SCAN+U by independent particles, moved to HSE06's gap, without excitons, local fields, phonons or spin–orbit coupling", "program": "dft", "known_error": "We have no test on magnets, and in our tests on 54 other crystals with direct gaps over 1.2 eV, it missed the refractive index measured below the gap by 3% on average."}, "notes": ["In a magnet one shift for all transitions is crude, and those within an ion's own shell, which colour many such crystals, are missing.", "The onsets share the error of HSE06's gap. In our tests on 44 magnetic insulators of 3d metals, HSE06 missed the measured gap, mostly an edge of absorption, by 0.7 eV on average, and was usually too wide.", "Coordinates of k are in the reciprocal axes of the conventional cell.", "The remaining notes are on the crystal's structure and ground state.", "In our tests on oxides, the gap in r²SCAN with a U missed measured ones by 0.5 eV on average, and was about as often too wide as too narrow.", "r²SCAN+U can choose the wrong magnetic order, or give one to a crystal that really has none."], "structure": {"cell": {"a": 10.038, "b": 3.827, "c": 9.236, "beta": 102.87}, "sites": [["Ca", "4i", 0.1012, 0, 0.2801], ["Mn", "4i", 0.3528, 0, 0.9784], ["O", "4i", 0.1936, 0, 0.063], ["O", "4i", 0.4738, 0, 0.8501], ["Br", "4i", 0.1628, 0, 0.6248]], "relaxed_in": "r²SCAN+U (U = 1.7 eV on Mn)", "starting_structure": "a calculated one from the Open Quantum Materials Database"}, "values": {"refractive_index_at_long_wavelengths": 1.94, "electronic_permittivity": 3.77, "refractive_index_at_589_nm": 2.01, "refractive_index_at_589_nm_by_polarisation": {"at 36° from c": 1.87, "at 23° from a": 2.07, "along b": 2.08}, "birefringence_at_long_wavelengths": 0.174, "birefringence_at_589_nm": 0.214, "abbe_number": 15, "onset_of_direct_absorption_at_1_per_μm_eV": 2.97, "onset_above_band_gap_eV": 0.15, "onset_of_direct_absorption_at_10_per_μm_eV": 3.53, "direct_absorption_at_589_nm_per_μm": 0, "efficiency_of_an_ideal_solar_cell_0.5_μm_thick_by_direct_absorption_percent": 4.5}, "ground_state": {"method": "r²SCAN+U", "program": "dft", "energy_above_hull_meV_per_atom": 21, "magnetic_order": "antiferromagnetic"}, "notes_on_the_results": {"notes": ["Every transition is moved up by 1.37 eV, which makes the least direct gap 2.97 eV, as in HSE06. The band gap in HSE06 is 2.82 eV, and without phonons nothing is absorbed between the two.", "The transition across r²SCAN+U's least direct gap, at the zone-boundary point k = (1, 0, −0.5), is weak: its Kane energy 2|p|²/m is 0.05 eV, as a mean over polarisations. No transition at that point up to 3.0 eV higher has a mean Kane energy of 1 eV.", "Some polarisation reaches 1 per μm at 2.97 eV, and at 3.91 eV all of them do, a spread of 0.94 eV. The first polarisation lies at 6° from a and the last at 28° from c, 69° apart.", "Up to 10 eV, the mean ε₂, smoothed by 0.1 eV, has 5 peaks, of which the lowest in energy and the most prominent are 0.71 at 3.1 eV, 1.7 at 3.7 eV, 2.0 at 5.6 eV and 5.4 at 9.6 eV.", "Sunlight (AM1.5G) offers 3.0 mA/cm² above the band gap of 2.82 eV, of which a film 500 nm thick on a mirror, with no reflection at its front, absorbs 2.0 by direct transitions. With only the radiative loss of a perfect absorber with that gap, a film's efficiency would be 4.5%."]}, "run_times": {"this_property": ["HSE06 single point with band energies (10 atoms, 48 k-points, bands at 3 k-points, spin-polarised): 36 s on 16 vCPUs (Intel Xeon).", "r²SCAN+U single point with independent-particle optics (10 atoms, 225 k-points, 100 bands, k·p interpolation between the k-points, spin-polarised): 93 s on 16 vCPUs (Intel Xeon).", "r²SCAN+U single point with independent-particle optics (10 atoms, 225 k-points, 1 k-point for the optics, 36 empty bands, spin-polarised): 43 s on 16 vCPUs (Intel Xeon).", "Together these used 46 vCPU-minutes."]}}